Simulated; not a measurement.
{"formula": "Ga2Te2Se", "space_group": "Cc", "property": "dielectric response", "method": {"name": "r²SCAN perturbation theory for the field, and r²SCAN+rVV10 finite displacements for the vibrations, at 0 K", "program": "dft", "known_error": "In our tests against measurements, in r²SCAN, electronic permittivities of main-group and closed-shell compounds were typically 4% too high (65 crystals), and static ones under 20 were 4% off (85, mostly measured at room temperature)."}, "notes": ["In our tests on crystals that have gaps under 1.5 eV and no Pb or Bi, the electronic permittivity was up to 40% off.", "The indices and the reflectance, at normal incidence, hold well below the gap and above the vibrations, and the polarisability is by Clausius and Mossotti's relation. A single permittivity is a mean over directions, and the single index and the reflectance follow from the mean electronic permittivity. The principal indices are listed lowest first, and the birefringence is their spread.", "Tensors have x along a and y in the plane of a and b, and a Born tensor is that of the atom at its site's listed position, with a row for each direction of the field. An element's sites are numbered in the structure's order.", "The listed frequencies are harmonic, at Γ and transverse, with each degenerate set given once. Stability away from Γ wasn't calculated.", "The static permittivity is for a cell that keeps its shape, so it leaves out any part from a piezoelectric strain.", "The values leave out spin–orbit coupling.", "The remaining notes are on the crystal's structure and ground state.", "Without spin–orbit coupling, a narrow gap in r²SCAN+rVV10 of a compound of Sb, Te, Hg or Tl can be too wide as well as too narrow."], "caution": "Some of these results are doubtful; see the notes after them.", "structure": {"cell": {"a": 12.217, "b": 7.265, "c": 7.649, "beta": 120.12}, "sites": [["Ga", "4a", 0, 0.0576, 0], ["Ga", "4a", 0.1741, 0.4068, 0.5036], ["Te", "4a", 0.0266, 0.4117, 0.1082], ["Te", "4a", 0.2167, 0.0955, 0.6778], ["Se", "4a", 0.3695, 0.4128, 0.1265]], "relaxed_in": "r²SCAN+rVV10", "starting_structure": "a calculated one from the Open Quantum Materials Database"}, "values": {"static_permittivity": 11.9, "electronic_permittivity": 8.64, "ionic_permittivity": 3.29, "refractive_index": 2.94, "principal_refractive_indices": [2.873, 2.916, 3.027], "birefringence": 0.154, "reflectance_below_the_gap": 0.242, "electronic_polarisability_Å3_per_formula_unit": 25.2, "static_permittivity_tensor": [[11.1, 0, -0.9], [0, 11.8, 0], [-0.9, 0, 12.9]], "electronic_permittivity_tensor": [[8.26, 0, 0.08], [0, 8.51, 0], [0.08, 0, 9.15]], "born_charges_e": [{"site": "Ga1", "mean": 2.59, "tensor": [[2.51, 0.37, 0.15], [-0.68, 2.61, 0.28], [-0.28, 0.15, 2.66]]}, {"site": "Ga2", "mean": 2.54, "tensor": [[2.44, 0.5, -0.27], [-0.61, 2.57, -0.08], [0.03, 0.44, 2.61]]}, {"site": "Te1", "mean": -1.56, "tensor": [[-0.98, -0.54, 0.51], [-0.38, -1.82, -0.03], [0.31, -0.16, -1.89]]}, {"site": "Te2", "mean": -1.5, "tensor": [[-1.41, -0.46, -0.27], [-0.39, -2.04, -0.02], [-0.17, -0.04, -1.04]]}, {"site": "Se", "mean": -2.08, "tensor": [[-2.56, 0.15, -0.12], [-0.02, -1.32, 0.55], [0.11, 0.64, -2.35]]}], "infrared_active_frequencies_cm-1": [42, 47, 50, 58, 66, 72, 80, 82, 90, 91, 107, 123, 154, 161, 164, 177, 186, 186, 192, 206, 207, 219, 221, 234, 235, 244, 248], "permittivity_that_each_adds": [0.4, 0.04, 0.14, 0.17, 0.02, 0.0, 0.02, 0.04, 0.03, 0.01, 0.11, 0.04, 0.0, 0.07, 0.07, 0.3, 0.26, 0.34, 0.07, 0.28, 0.0, 0.0, 0.3, 0.22, 0.19, 0.03, 0.15], "other_optical_frequencies_cm-1": [], "highest_polar_longitudinal_frequency_cm-1": 258}, "ground_state": {"method": "r²SCAN+rVV10", "program": "dft", "energy_above_hull_meV_per_atom": 30, "magnetic_order": "none"}, "notes_on_the_results": {"notes": ["The least direct gap is only 1.06 eV in r²SCAN+rVV10, whose gaps are usually too narrow, so the electronic permittivity and the figures that grow with it may be too large. In our tests r²SCAN's ε∞ was 7% above measurement in GaAs, but 29% in Cu₂O, whose band edge has d states.", "Of the 3.29 that the ions add to the mean permittivity, 0.40 comes from the vibration at 42 cm⁻¹ (kinetic energy 86% Te and 13% Ga), 0.34 from that at 186 cm⁻¹ (55% Ga, 23% Te and 22% Se) and 0.30 from that at 177 cm⁻¹ (54% Ga and 45% Te). The polar vibrations' mean frequency, weighted by what each adds and taken over inverse squares, is 87 cm⁻¹.", "The lowest optical vibration's kinetic energy is 86% Te and 13% Ga, and the highest one's 76% Ga and 18% Te.", "The remaining notes are on the crystal's structure and ground state.", "Another structure of this formula, one from OQMD in space group Cc too but with its atoms arranged differently, lies 15 meV per atom below the crystal."]}, "run_times": {"this_property": ["r²SCAN+rVV10 finite-difference Γ-point phonons with their ground state (10 atoms, 84 k-points): 3.5 min on 16 vCPUs (Intel Xeon).", "r²SCAN DFPT permittivity and Born charges with their ground state (10 atoms, 84 k-points, 288-point k-mesh for the density and further k-points of its own for the field's response): 3.4 min on 16 vCPUs (AMD EPYC).", "Together these used 1.8 vCPU-hours."]}}